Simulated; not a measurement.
{"material": "amorphous SiO₂/largely crystalline HfO₂ with an oxide layer of 75% Gd and 25% Li", "family": "dipole layers between amorphous silica and largely crystalline hafnia", "design": {"dopant": "Gd", "codopant": "Li", "share": 25}, "added_cations_1e14_per_cm2": {"Gd": 5.44, "Li": 1.81}, "method": "Learned potentials made this structure. NEP89 quenched the two films, and PET-MAD relaxed them, and then, with every mass set to 25 u, melted the middle of the stack at 5000 K, held it at 3200 K for 4.5 ps, cooled it to 1400 K in 9 ps and then to 100 K, and relaxed it. r²SCAN in VASP at 420 eV (PAW, Γ point, dipole correction) then relaxed it for up to 12 steps, towards 0.12 eV/Å. Atoms tagged 0 stayed where the potentials put them, and those tagged 2 moved as one body. A threshold shift is the vacuum step of a blank, which is the same stack with a layer of HfO₂, less this stack's. The learned potential is poor for open 4f shells, so it melted Y in place of Gd, and only the DFT relaxation tells the two apart. There Gd is trivalent, with its 4f electrons held in the core, so their levels are left out of the gap. Our DFT code has no PAW file of Eu, Gd or Yb with 4f in the core, so VASP calculated these cells. The undoped ones are our DFT code's.", "check_against_measurements": "This method missed its check: for six elements, differences between mean shifts were 0.32 V off, where 0.25 was allowed and predicting no change gives 0.44. That supports a large change's direction, and not its size. The other quantities are unchecked. Measured with Gd alone, in other stacks: about −0.35 V from a cap of unknown dose, though +0.11 V without the gate's silicon overlayer (Caraveo-Frescas et al., Applied Physics Letters, 2012). No measured shift was compared for Li.", "limits": "There is no silicon channel, gate metal or fixed charge, and the layer was put at the interface by hand. The potentials have no explicit long-range electrostatics. PET-MAD's energies favour large dipoles more than r²SCAN's do, so it probably exaggerates differences between layers. The slab's free faces can set its gap. The melt's height is fixed by an assumed volume for each oxide, which the added thickness mostly repeats.", "note": "This is one small glass. Its step scatters from glass to glass by 0.6 to 1.2 V, depending on the layer, so only the mean of many is a prediction. A state's shares are of its weight inside VASP's PAW spheres, and another division would give other shares.", "zero_of_the_shifts": "The blank only adds HfO₂ to HfO₂, which should shift nothing, yet its vacuum step lies 0.26 ± 0.05 V from that of the stack with no layer, for an unknown cause. So the zero of these shifts is unsure by about that much, and those from the blank were mostly more negative than the measured ones.", "threshold_shift_of_all_cells_V": {"mean": -0.629, "standard_error": 0.085, "cells": 126, "mean_from_the_stack_with_no_layer": -0.366}, "r2SCAN": {"vacuum_step_hafnia_less_silica_eV": -0.065, "slab_gap_eV": 4.124, "highest_filled_state_shares": {"O": 0.94, "Si": 0.0, "Hf": 0.06, "Gd": 0.0, "Li": 0.0}, "lowest_empty_state_shares": {"O": 0.45, "Si": 0.22, "Hf": 0.05, "Gd": 0.28, "Li": 0.01}, "threshold_shift_V": -1.304, "largest_force_left_eV_per_angstrom": 0.202, "dopants": {"Gd": {"effective_coordination_number": 5.1, "oxygen_bond_angstrom": 2.289, "share_of_its_oxygens_on_Si": 0.52, "share_of_its_oxygens_on_Hf": 0.52}, "Li": {"effective_coordination_number": 2.98, "oxygen_bond_angstrom": 2.013, "share_of_its_oxygens_on_Si": 0.43, "share_of_its_oxygens_on_Hf": 0.57}}, "Si_O_Si_bridges": 42, "oxygens_on_one_Si": 12, "O_O_bonds": 0}, "structure_from_the_learned_potentials": {"cell_angstrom": [10.5, 10.5, 29.0], "elements": "O O Si O O O O Si Si O O Si O O O Si O O Si Si Si O O Si O O O Si O O Si Si O O O O O Si Si O O O Si Si O O Si O O Si O O O O O O O O O Si O Si Si O O O O Si Si O O Si Hf O O O Hf Hf O O O Hf O Hf O Hf Hf O O Hf Hf O O O O Hf O O O O Hf Hf O Hf Hf O O O O O O O O O Hf Hf Hf Hf O O O O O Hf O O Hf O O O O Hf O O O Hf Hf O O O Hf O O O Gd O Gd O O O O O Li O O Gd Li O Gd O Gd Gd", "tags": "100010111010110001101101111100110011101101010001000101011110010100001000112212121111212222222122211212122112112211121222122111111112122211221221111111111111111111", "positions_angstrom": [[8.222, 8.03, 11.258], [0.514, 7.755, 8.158], [7.578, 5.099, 6.197], [5.448, 2.96, 7.551], [1.725, 1.801, 12.741], [6.96, 9.418, 5.98], [7.296, 9.784, 13.153], [9.358, 6.878, 11.366], [2.845, 0.431, 9.647], [1.35, 4.02, 5.612], [0.756, 9.622, 14.05], [0.034, 3.964, 6.597], [1.511, 1.118, 10.203], [2.285, 5.772, 15.934], [3.249, 5.728, 5.843], [6.077, 6.374, 8.451], [7.47, 6.648, 5.623], [9.794, 6.284, 9.919], [1.305, 2.351, 11.26], [3.808, 7.034, 6.607], [6.115, 2.949, 10.836], [8.723, 5.67, 12.249], [5.039, 7.69, 5.778], [7.242, 5.272, 12.845], [1.461, 5.288, 12.514], [7.686, 10.482, 10.638], [7.419, 2.419, 9.894], [5.056, 6.574, 11.332], [6.71, 7.757, 7.884], [0.316, 5.029, 7.788], [7.846, 0.907, 9.351], [3.621, 9.367, 11.955], [4.504, 6.445, 7.981], [2.979, 3.756, 7.684], [10.214, 2.635, 11.383], [3.861, 10.413, 10.785], [9.798, 9.989, 12.056], [4.164, 3.02, 8.508], [8.187, 9.55, 11.826], [5.07, 6.584, 16.067], [4.05, 3.232, 5.36], [1.821, 6.012, 9.796], [5.555, 2.891, 5.945], [0.587, 9.031, 12.577], [9.461, 0.794, 8.791], [3.743, 1.508, 8.916], [9.966, 0.881, 7.261], [5.636, 1.893, 11.912], [0.534, 10.145, 6.949], [2.902, 4.169, 6.093], [2.411, 9.718, 8.688], [6.038, 6.358, 10.059], [6.595, 4.036, 5.433], [6.878, 4.097, 11.768], [0.008, 2.388, 6.985], [7.428, 8.059, 15.65], [6.066, 6.425, 12.638], [3.836, 5.559, 11.379], [4.514, 8.062, 11.597], [0.559, 6.25, 8.799], [9.084, 4.483, 6.031], [3.469, 6.865, 16.222], [1.488, 8.949, 7.602], [4.953, 3.571, 9.869], [8.576, 0.774, 6.451], [6.12, 1.372, 5.77], [6.996, 5.216, 7.732], [7.029, 0.372, 6.706], [2.267, 5.142, 11.152], [2.605, 8.134, 6.717], [6.599, 0.377, 8.33], [6.583, 7.89, 6.259], [9.066, 2.718, 16.144], [1.094, 9.387, 16.561], [6.466, 5.424, 23.632], [1.547, 0.176, 21.826], [3.933, 3.745, 19.432], [2.658, 8.923, 22.108], [8.069, 4.308, 17.28], [9.324, 3.674, 21.627], [3.248, 1.779, 19.978], [1.295, 5.186, 17.856], [8.504, 9.961, 17.528], [8.684, 3.759, 19.192], [4.024, 1.926, 23.596], [1.579, 9.047, 18.423], [0.071, 0.172, 23.213], [4.077, 0.176, 21.632], [9.272, 1.925, 23.587], [2.661, 1.925, 22.117], [7.908, 5.423, 22.104], [9.271, 5.428, 23.583], [6.467, 8.919, 23.632], [2.699, 5.508, 19.953], [1.215, 1.924, 23.64], [5.322, 0.17, 23.217], [4.074, 3.673, 21.633], [0.225, 4.171, 16.521], [9.683, 3.392, 14.304], [6.793, 3.671, 21.825], [4.21, 6.949, 19.538], [5.321, 7.17, 23.21], [3.048, 7.251, 17.794], [5.322, 3.672, 23.218], [7.91, 1.922, 22.11], [7.928, 5.451, 20.04], [7.059, 2.026, 15.63], [1.544, 3.674, 21.827], [5.078, 2.882, 18.076], [2.949, 8.934, 19.994], [9.321, 7.172, 21.621], [6.794, 0.172, 21.823], [9.519, 2.138, 18.064], [5.365, 8.546, 19.036], [5.548, 1.513, 16.811], [0.069, 3.673, 23.216], [6.744, 8.981, 17.575], [2.658, 5.425, 22.11], [1.213, 5.426, 23.634], [9.325, 0.177, 21.625], [10.238, 5.021, 19.126], [4.072, 7.171, 21.626], [6.466, 1.92, 23.636], [4.3, 0.001, 19.478], [8.037, 1.966, 20.036], [0.366, 7.452, 18.584], [9.075, 0.348, 19.304], [2.335, 3.602, 18.22], [9.631, 0.914, 15.383], [5.192, 5.35, 19.252], [6.044, 0.351, 18.452], [0.069, 7.173, 23.208], [8.328, 8.938, 19.941], [1.54, 7.174, 21.816], [4.024, 8.921, 23.582], [7.908, 8.922, 22.102], [7.927, 6.092, 16.156], [3.196, 10.484, 17.798], [6.792, 7.173, 21.815], [1.216, 8.92, 23.632], [9.116, 7.032, 19.497], [9.273, 8.924, 23.578], [4.022, 5.426, 23.588], [2.197, 3.58, 10.666], [5.567, 8.146, 14.506], [4.196, 9.88, 13.388], [5.804, 0.994, 13.786], [3.351, 8.127, 15.189], [0.513, 0.034, 19.172], [9.683, 6.659, 15.504], [2.032, 9.026, 11.874], [4.232, 1.466, 15.303], [1.777, 1.736, 18.646], [7.304, 5.145, 14.428], [0.0, 7.538, 12.33], [10.226, 1.507, 13.371], [8.859, 3.703, 10.859], [7.837, 7.158, 17.937], [0.518, 5.167, 14.511], [5.638, 9.842, 16.015], [9.623, 9.214, 15.726], [2.806, 10.209, 15.412]]}, "structure_after_r2SCAN": {"cell_angstrom": [10.5, 10.5, 29.0], "elements": "O O Si O O O O Si Si O O Si O O O Si O O Si Si Si O O Si O O O Si O O Si Si O O O O O Si Si O O O Si Si O O Si O O Si O O O O O O O O O Si O Si Si O O O O Si Si O O Si Hf O O O Hf Hf O O O Hf O Hf O Hf Hf O O Hf Hf O O O O Hf O O O O Hf Hf O Hf Hf O O O O O O O O O Hf Hf Hf Hf O O O O O Hf O O Hf O O O O Hf O O O Hf Hf O O O Hf O O O Gd O Gd O O O O O Li O O Gd Li O Gd O Gd Gd", "tags": "100010111010110001101101111100110011101101010001000101011110010100001000112212121111212222222122211212122112112211121222122111111112122211221221111111111111111111", "positions_angstrom": [[8.224, 7.895, 11.22], [0.514, 7.755, 8.158], [7.578, 5.099, 6.197], [5.448, 2.96, 7.551], [1.551, 2.025, 12.774], [6.96, 9.418, 5.98], [7.969, 9.857, 13.154], [9.358, 6.736, 11.402], [2.849, 0.43, 9.665], [1.35, 4.02, 5.612], [0.816, 9.617, 13.757], [0.034, 3.964, 6.597], [1.536, 1.081, 10.289], [2.063, 5.225, 15.753], [3.249, 5.728, 5.843], [6.077, 6.374, 8.451], [7.47, 6.648, 5.623], [9.826, 6.211, 9.938], [1.22, 2.396, 11.227], [3.808, 7.034, 6.607], [6.086, 2.83, 10.814], [8.678, 5.54, 12.267], [5.039, 7.69, 5.778], [7.176, 5.108, 12.79], [1.341, 5.233, 12.339], [7.726, 10.371, 10.591], [7.398, 2.346, 9.87], [5.078, 6.435, 11.222], [6.71, 7.757, 7.884], [0.316, 5.029, 7.788], [7.859, 0.86, 9.345], [3.71, 9.125, 11.78], [4.504, 6.445, 7.981], [2.979, 3.756, 7.684], [10.121, 2.595, 11.22], [3.849, 10.37, 10.799], [10.074, 9.768, 11.547], [4.164, 3.02, 8.508], [8.448, 9.439, 11.664], [4.775, 6.061, 15.99], [4.05, 3.232, 5.36], [1.876, 6.025, 9.713], [5.555, 2.891, 5.945], [0.708, 8.852, 12.362], [9.461, 0.794, 8.791], [3.743, 1.508, 8.916], [9.966, 0.881, 7.261], [5.662, 1.747, 11.881], [0.534, 10.145, 6.949], [2.902, 4.169, 6.093], [2.411, 9.718, 8.688], [6.111, 6.148, 10.019], [6.595, 4.036, 5.433], [6.856, 3.997, 11.67], [0.008, 2.388, 6.985], [7.27, 7.545, 15.562], [6.038, 6.308, 12.557], [3.811, 5.489, 11.371], [4.638, 7.963, 11.161], [0.559, 6.25, 8.799], [9.084, 4.483, 6.031], [3.182, 6.357, 16.054], [1.488, 8.949, 7.602], [4.939, 3.521, 9.88], [8.576, 0.774, 6.451], [6.12, 1.372, 5.77], [6.996, 5.216, 7.732], [7.029, 0.372, 6.706], [2.246, 5.106, 11.053], [2.605, 8.134, 6.717], [6.599, 0.377, 8.33], [6.583, 7.89, 6.259], [9.023, 2.301, 16.069], [0.822, 8.788, 16.284], [6.136, 4.828, 23.381], [1.216, -0.42, 21.575], [3.639, 3.135, 19.202], [2.328, 8.327, 21.857], [7.912, 3.777, 17.147], [8.993, 3.079, 21.376], [2.884, 1.187, 19.741], [1.096, 4.74, 17.759], [8.276, 9.521, 17.306], [8.483, 3.182, 19.079], [3.693, 1.33, 23.345], [1.302, 8.477, 18.146], [-0.259, -0.423, 22.962], [3.746, -0.419, 21.381], [8.942, 1.33, 23.336], [2.33, 1.33, 21.866], [7.577, 4.828, 21.853], [8.94, 4.833, 23.332], [6.137, 8.323, 23.381], [2.358, 4.945, 19.702], [0.884, 1.328, 23.389], [4.992, -0.425, 22.966], [3.744, 3.077, 21.382], [0.018, 3.725, 16.381], [9.34, 3.036, 14.173], [6.463, 3.076, 21.574], [3.91, 6.374, 19.324], [4.991, 6.575, 22.959], [2.706, 6.686, 17.618], [4.991, 3.076, 22.967], [7.579, 1.327, 21.859], [7.664, 4.872, 19.817], [7.017, 1.472, 15.573], [1.214, 3.078, 21.576], [4.859, 2.235, 17.974], [2.641, 8.35, 19.759], [8.991, 6.577, 21.37], [6.464, -0.423, 21.572], [9.459, 1.654, 18.013], [5.063, 7.938, 18.827], [5.489, 0.923, 16.721], [-0.261, 3.078, 22.964], [6.59, 8.409, 17.546], [2.327, 4.83, 21.859], [0.883, 4.831, 23.383], [8.995, -0.418, 21.374], [10.005, 4.511, 18.975], [3.742, 6.576, 21.375], [6.136, 1.324, 23.385], [3.984, -0.582, 19.271], [7.738, 1.38, 19.794], [0.126, 6.874, 18.382], [8.834, -0.212, 19.121], [2.08, 3.076, 17.971], [9.744, 0.608, 15.313], [4.861, 4.758, 19.087], [5.801, -0.257, 18.397], [-0.262, 6.578, 22.956], [7.998, 8.372, 19.656], [1.21, 6.578, 21.564], [3.694, 8.326, 23.332], [7.577, 8.327, 21.851], [7.875, 5.591, 16.048], [2.926, 9.867, 17.574], [6.461, 6.577, 21.564], [0.885, 8.325, 23.381], [8.906, 6.416, 19.31], [8.943, 8.329, 23.327], [3.692, 4.831, 23.337], [2.155, 3.557, 10.54], [5.347, 7.59, 14.52], [4.289, 9.436, 13.265], [5.878, 0.657, 13.705], [3.105, 7.648, 15.045], [0.238, -0.588, 18.952], [9.555, 6.195, 15.329], [2.157, 8.646, 11.703], [4.239, 0.993, 15.179], [1.291, 1.276, 18.461], [7.073, 4.852, 14.336], [-0.048, 7.415, 12.397], [10.077, 1.222, 13.213], [8.754, 3.637, 10.756], [7.625, 6.59, 17.795], [0.365, 4.708, 14.31], [5.51, 9.324, 15.976], [9.349, 8.91, 15.412], [2.648, 9.793, 15.297]]}, "run_times": ["melt and quench of 2 cells with the learned potential PET-MAD, 64 runs (162 atoms): 2,185 to 7,418 s each on 4 vCPUs (AMD EPYC, Intel Xeon).", "r²SCAN relaxation in VASP, 126 runs (162 atoms): 1,263 to 5,955 s each on 16 vCPUs (AMD EPYC, Intel Xeon).", "HSE06 single point in VASP, 4 runs (162 atoms): 1,555 to 2,656 s each on 16 vCPUs (AMD EPYC)."]}